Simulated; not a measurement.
{"formula": "CrRh4Pt4", "space_group": "I4/mmm", "property": "Bader charges", "method": {"name": "r²SCAN, with Bader's analysis of the density", "program": "our DFT code", "known_error": "In our tests on over 100 crystals, our DFT code's and VASP's mean charges of an element differed by 0.01 e in the median, and by about 0.3 e at most, in perchlorates, where our DFT code's match a calculation with all the electrons."}, "notes": ["A Bader charge is not an oxidation state: in a salt it's usually smaller, and in an alloy it also counts how the atoms share the space.", "Our own script averages the atoms' charges, and gives any maximum of the density on a bond between two like atoms of a non-metal or metalloid to those atoms.", "Electrons between the atoms, as in an electride, count as an atom's unless the density has a maximum there.", "The values leave out spin–orbit coupling.", "The remaining notes are on the crystal's structure and ground state.", "r²SCAN puts the magnetic metals Cr, Fe and Co too low in energy beside many of their compounds, so one that has been made can seem unstable, most of all where that element is among its competing phases.", "r²SCAN can give a metal moments that are too large, or that the real one lacks, and can choose the wrong order."], "values": {"mean_charges_e": {"Cr": 1.14, "Rh": 0.03, "Pt": -0.31}, "mean_basin_volumes_Å3": {"Cr": 9.2, "Rh": 13.9, "Pt": 16.1}}, "structure": {"cell": {"a": 8.18, "c": 3.852}, "sites": [["Cr", "2a", 0, 0, 0], ["Rh", "8h", 0.3381, 0.3381, 0], ["Pt", "8i", 0.3255, 0, 0]], "relaxed_in": "r²SCAN", "starting_structure": "a calculated one, made by putting other elements into a structure from the Materials Project or the Crystallography Open Database and relaxing it with the learned potential PET-OMat"}, "ground_state": {"method": "r²SCAN", "program": "our DFT code", "energy_above_hull_meV_per_atom": 4, "magnetic_order": "ferrimagnetic"}, "run_times": {"this_property": ["Our DFT code, r²SCAN single point with Bader charges (9 atoms, 648 k-points, spin-polarised): 90 s on 4 vCPUs (AMD EPYC)."]}}